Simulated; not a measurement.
{"formula": "Sr2SnO4", "space_group": "P4_2/ncm", "property": "refractive index and optical absorption", "method": {"name": "r²SCAN by independent particles, moved to HSE06's gap, without excitons, local fields, phonons or spin–orbit coupling", "program": "dft", "known_error": "In our tests on 54 crystals with direct gaps over 1.2 eV, it missed the refractive index measured below the gap by 3% on average, while Abbe numbers were about a quarter too high, and absorption near the edge was often only half the measured."}, "notes": ["The remaining notes are on the crystal's structure and ground state.", "The gap in r²SCAN is typically 20 to 30% too narrow, by our tests."], "structure": {"origin_choice": 2, "cell": {"a": 5.773, "c": 12.502}, "sites": [["Sr", "8i", 0.0116, 0.0116, 0.1468], ["Sn", "4c", 0, 0, 0.5], ["O", "4a", 0.75, 0.25, 0], ["O", "4e", 0.25, 0.25, 0.4753], ["O", "8i", 0.0364, 0.0364, 0.6628]], "relaxed_in": "r²SCAN", "starting_structure": "a calculated one from the Materials Project"}, "values": {"refractive_index_at_long_wavelengths": 1.86, "electronic_permittivity": 3.44, "refractive_index_at_589_nm": 1.89, "refractive_index_at_589_nm_by_polarisation": {"across c": 1.88, "along c": 1.9}, "birefringence_at_long_wavelengths": 0.021, "birefringence_at_589_nm": 0.022, "abbe_number": 40, "onset_of_direct_absorption_at_1_per_μm_eV": 4.86, "onset_above_band_gap_eV": 0.29, "onset_of_direct_absorption_at_10_per_μm_eV": 5.57, "direct_absorption_at_589_nm_per_μm": 0, "efficiency_of_an_ideal_solar_cell_0.5_μm_thick_by_direct_absorption_percent": 0.0}, "ground_state": {"method": "r²SCAN", "program": "dft", "energy_above_hull_meV_per_atom": 0, "magnetic_order": "none"}, "notes_on_the_results": {"notes": ["Every transition is moved up by 0.95 eV, which makes the least direct gap 4.57 eV, as in HSE06. That is also its band gap.", "The transition across r²SCAN's least direct gap, at Γ, is forbidden or nearly so: its Kane energy 2|p|²/m is under 0.01 eV. The first transition at that point whose mean Kane energy is 1 eV or more lies 0.27 eV higher.", "Some polarisation reaches 1 per μm at 4.85 eV, and at 4.99 eV all of them do, a spread of 0.14 eV. By axis, it is first reached at 4.85 eV across c and 4.99 eV along c.", "Up to 12 eV, the mean ε₂, smoothed, has peaks of 4.1 at 7.9 eV and 4.8 at 9.9 eV.", "The onsets share the error of HSE06's gap. In our tests on crystals other than halides to which it gave 4 to 6 eV, HSE06 missed 14 measured band gaps by 0.4 eV on average, nearly always too narrow, and 28 edges of absorption by as much, either way.", "The remaining notes are on the crystal's structure and ground state.", "The crystal's relaxation began in space group Pccn with 28 atoms in the primitive cell, and ended within 0.03 Å of the higher symmetry of space group P4_2/ncm."]}, "run_times": {"this_property": ["HSE06 single point with band energies (28 atoms, 18 k-points, bands at 1 k-point): 33 s on 16 vCPUs (AMD EPYC).", "r²SCAN single point with independent-particle optics, 2 runs (28 atoms, 48 k-points): 37 s (1 k-point for the optics, 90 empty bands) and 14 min (128 empty bands) on 4 vCPUs (AMD EPYC).", "Together these used 67 vCPU-minutes."]}}